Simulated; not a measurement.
{"what": "Modifying a surface, as before an etch: added HCl, on α-quartz SiO₂(10-10) with 7.6 vicinal silanols per nm²", "coverage": "2 HCl molecules in the cell, which is 1.5 per nm², or 2/5 for each (1×1) cell of the unreconstructed face", "series": "The coverage changes, through 1, 2, 4, 6 and 8 in the cell.", "method": "Plane-wave PAW DFT in our DFT code, with a smooth cutoff centred on 570 eV, a Γ-centred 2×2 mesh, a dipole correction, and Gaussian smearing of 0.02 eV, extrapolated to zero. Slabs and gases were relaxed in r²SCAN+rVV10. RPBE, rev-vdW-DF2 and HSE06 are single points on the r²SCAN+rVV10 structures and lattice, and of those only rev-vdW-DF2 has dispersion. The cell keeps the untreated lattice, so a modified layer can be strained. Energies have no zero-point, thermal or spin–orbit terms, and none is a barrier. Each slab's energy had a search for lower electronic states, spin-polarised ones included (a lighter one in HSE06). Each gas is the lowest of a few shapes, in each functional's own lowest spin, which needn't be the measured ground state.", "starting_surface": "H₂₀O₇₀Si₃₀, over 130.8 Å². The slab was cut from the bulk crystal, with six planes of Si. Its lowest layers are held at the bulk's places, and their cut bonds are capped with OH. Its top was annealed with the learned potential PET-MAD-S 1.6, and r²SCAN+rVV10 then chose among several forms.", "search": "Basin hopping with short anneals, on the learned potentials PET-MAD-XS and PET-MAD-S (1.6), which have no spin, tried 3,607 structures, with the added atoms on the surface, in its bonds and beneath it. The lowest structures with other added elements were also tried here, first on a learned potential. The surface's own atoms could move, but none was added or lost. A structure didn't count if a molecule had come off (but for a hydride that hydrogen bonds hold), if two like added atoms had bonded, if one lay among the held atoms, or if it stood over 6 Å above the starting top. DFT calculated 16 of them and relaxed 14, with PET-MAD-S choosing the optimiser's steps. The lowest in this cell needn't be the real surface's form, nor one that it can reach.", "known_errors": "This surface's values haven't been checked against measurements. On elemental metals, r²SCAN+rVV10 overbound 14 measured adatoms by a mean 12% of their bonds (0.41 eV), and RPBE erred by 5%. Against nine measured enthalpies of reactions among main-group gases, the bare electronic energies were off by a mean 2% (0.16 eV) in r²SCAN+rVV10, 8% in RPBE, 5% in rev-vdW-DF2 and 2% in HSE06. Against four of tungsten's fluorides, which also lack spin–orbit coupling, r²SCAN+rVV10 overbound by a mean 7% (0.9 eV). Removal energies haven't been checked against measurements, and aren't etch rates. They can jump by several eV between coverages, with how well the hole heals. Of about 1,600 whose remaining atoms another calculation also reached, a fifth were over 10% lower with the rest in its lowest known form. RPBE's removal energies can be far below the others'. In one test each on Si, TiN and HfO₂, relaxing the slabs in RPBE at its own volume raised them by 1, 5 and 19% (up to 0.65 eV), which closed under a fifth of that difference. A second search, twice as hard and from another seed, ended over 0.05 eV a cell above or below the first in 3 of 78 plain overlayers, and in 33 of 76 rebuilt layers. Those 33 differed by a median 3% of the mean reaction energy (0.04 eV), and four by over 10%. On the same structures and one k-point, VASP differed from our DFT code by a mean 0.7% in both 173 reaction energies (0.01 eV) and 100 removal energies (0.03 eV).", "lowest_structure_in_r²SCAN+rVV10": "The added atoms lie on the surface, and break none of its back bonds. Still whole: 2 of the 2 HCl.", "reaction_energies_eV (negative is downhill)": [{"reaction": "HCl(g) → HCl(surface, split or whole)", "mean_from_the_starting_surface": {"r²SCAN+rVV10": -0.43, "RPBE": -0.01, "rev-vdW-DF2": -0.37, "HSE06": -0.2}, "methods_on_its_sign": "too near zero to tell", "mean_from_1_to_2_in_the_cell": {"r²SCAN+rVV10": -0.46, "RPBE": 0.03, "rev-vdW-DF2": -0.38, "HSE06": -0.18}}], "taking_off_an_atom": {"about": "The energy to take one atom of the surface into the gas, alone or with ligands from within 5 Å. PET-MAD-S ranked up to 12 unlike atoms that have enough within that reach, mostly with only their own and the nearest others, and DFT relaxed what the easiest of those left behind. That had no further search, so each value is an upper bound on its reaction's energy in this cell. A lone atom was taken from a modified site. Bonds and moves are net changes, since a like atom can drop into the hole. Only these products were tried.", "from_this_surface": [{"leaves_as": "H₂O(g)", "its_unpaired_electrons_in_r²SCAN+rVV10": 0, "energy_eV": {"r²SCAN+rVV10": 1.05, "RPBE": 0.68, "rev-vdW-DF2": 1.01, "HSE06": 0.88}, "methods_on_the_sign": "they agree", "bonds_cut": {"Si–O": 1, "Cl–H": 1}, "net_bonds_gained_by_the_rest": {"Si–Cl": 1}, "its_ligands": "It had 1 of its 2 ligands, and took 1 from other atoms.", "atoms_tried": 12, "largest_move_of_the_rest_Å": 2.42}]}, "the_modified_layer": {"about": "All in r²SCAN+rVV10, as means over each group. For the surface's own atoms, two numbers are the values before and after the modification. Bonds are judged by distance. A back bond joins two of the starting surface's atoms, other than H and terminal groups, and counts as broken once it's 25% longer or another atom has gone into it. ICOHP (more negative for a stronger covalent bond, and not a bond energy) and the bond order ICOBI come from our DFT code's own, still provisional projection, and compare only between bonds of the same elements. Bader's charges are left out where their basins are in doubt. Löwdin's depend on the projection, and show only trends.", "added_atoms": [{"atoms": "2 Cl, bonded to 1 H", "height_over_those_Å": 0.99, "Bader_charge_e": -0.46, "Löwdin_charge_e": -0.25, "Cl–H": {"length_Å": 1.341, "ICOHP_eV": -7.26, "ICOBI": 0.77}}, {"atoms": "2 H, bonded to 1 Cl", "height_over_those_Å": -0.99, "Bader_charge_e": 0.44, "Löwdin_charge_e": 0.27, "H–Cl": {"length_Å": 1.341, "ICOHP_eV": -7.26, "ICOBI": 0.77}}], "lowest_and_highest_added_atom_over_the_starting_top_Å": [0.87, 1.88], "mean_distance_to_the_nearest_like_added_atom_Å": {"H": 4.92, "Cl": 4.87}, "broken_back_bonds_in_the_cell": 0, "held_by_hydrogen_bonds_alone": {"HCl": 2}}, "levels_eV": {"about": "The edges are the highest filled and lowest empty levels on the mesh, from the vacuum over the top face. The whole slab's are often states of its untreated back, so the upper half's take only levels with a third or more of their weight above about the starting slab's middle, and can jump by 1 eV or more as a level crosses that share. They are a thin slab's, which may be surface states, and aren't the bulk's ionisation energy or electron affinity.", "edges": {"r²SCAN+rVV10": {"before": {"whole_slab": [-8.49, -2.05], "upper_half": [-8.49, -2.05]}, "after": {"whole_slab": [-8.28, -2.08], "upper_half": [-8.28, -1.59]}}, "HSE06": {"before": {"whole_slab": [-9.4, -1.85], "upper_half": [-9.4, -1.43]}, "after": {"whole_slab": [-8.99, -1.88], "upper_half": [-8.99, -1.45]}}}, "rise_of_the_vacuum_level_over_the_held_atoms'_potential": {"r²SCAN+rVV10": 0.05, "RPBE": 0.07, "rev-vdW-DF2": 0.04, "HSE06": 0.04}}, "other_structures": {"others_that_r²SCAN+rVV10_relaxed_to_within_0.01_to_0.2_eV_a_cell": 8, "some_with_other_sites_or_bonds (which needn't be the next lowest)": [{"r²SCAN+rVV10_energy_above_this_one_eV_a_cell": 0.39, "added_atoms": "2 H bonded to 1 O; 1 Cl bonded to 1 Si; 1 Cl held by hydrogen bonds alone. Broken bonds of the surface's own: 0."}, {"r²SCAN+rVV10_energy_above_this_one_eV_a_cell": 0.53, "added_atoms": "1 Cl bonded to 1 H; 1 Cl bonded to 1 Si; 1 H bonded to 1 Cl; 1 H bonded to 1 O. Broken bonds of the surface's own: 1."}]}, "structure": {"about": "Relaxed in r²SCAN+rVV10, in Cartesian Å, and without its 65 deepest atoms.", "cell": [[11.121, 0.0, 0.0], [0.937, 11.766, 0.0], [0.0, 0.0, 29.0]], "added": ["Cl 0.73 2.66 12.89", "Cl 5.01 0.34 12.85", "H 6.75 11.64 11.89", "H 1.50 2.22 11.89"], "others": ["H 10.40 1.61 11.63", "H 4.51 11.03 11.63", "H 6.57 3.99 11.43", "H 2.35 6.34 11.39", "H 9.30 8.66 11.34", "O 5.72 3.81 11.02", "O 1.47 6.18 11.02", "O 8.40 8.56 11.01", "O 3.79 10.88 10.98", "O 9.70 1.41 10.98", "H 4.95 5.42 10.85", "H 0.73 7.78 10.82", "H 7.82 10.10 10.78", "H 9.13 3.05 10.75", "H 2.40 0.67 10.71", "O 4.63 6.34 10.71", "O 11.52 8.68 10.66", "O 7.51 11.03 10.64", "O 8.88 3.99 10.62", "O 2.18 1.62 10.59", "O 5.08 8.79 9.94", "O 11.99 11.13 9.90", "O 2.58 4.07 9.86", "O 9.40 6.42 9.85", "O 6.86 1.71 9.85", "Si 1.53 5.28 9.66", "Si 8.37 7.63 9.65", "Si 4.04 9.98 9.64", "Si 5.84 2.94 9.64", "Si 10.04 0.58 9.62", "Si 5.30 7.24 9.54", "Si 1.04 9.57 9.48", "Si 9.60 4.86 9.47", "Si 2.81 2.54 9.41", "O 6.90 7.03 9.40", "Si 7.08 0.18 9.39", "O 11.20 4.64 9.35", "O 4.40 2.32 9.25", "O 2.62 9.33 9.23", "O 9.58 11.73 9.07", "O 10.67 1.59 8.53", "O 6.37 3.92 8.48", "O 4.62 10.94 8.48", "O 2.02 6.22 8.44", "O 8.84 8.57 8.42", "O 4.59 6.92 8.11", "O 11.40 9.29 8.08", "O 7.17 11.61 8.06", "O 8.93 4.56 8.02", "O 2.09 2.21 8.00", "Si 3.25 6.34 7.41", "Si 5.82 11.04 7.40", "Si 0.70 1.65 7.39", "Si 7.55 4.00 7.39", "Si 10.07 8.69 7.38"]}, "beyond_DFT": {"method": "The RPA is exact exchange and the random-phase approximation's correlation on PBEsol's orbitals, in our DFT code, as single points without spin on the r²SCAN+rVV10 structures, and rSE adds renormalised single excitations. The slabs have one shifted k-point, or 2×2 where that needed a large correction, and 10 Å or more of vacuum, and the response a cutoff of 200 eV, with our DFT code's own corrections for the mesh and that cutoff. A 2×2 mesh moved three such energies by at most 2%, and six with large corrections by 1 to 22% (about 0.02 eV at most). 400 eV moved three on Si(100) by about 1%. These values haven't been checked against measurements.", "k_mesh": "1×1", "reaction": "HCl(g) → HCl(surface, split or whole)", "mean_from_the_starting_surface_eV": {"RPA": -0.23, "RPA+rSE": -0.32}}, "run_times": ["r²SCAN+rVV10 relaxation of the starting surface in our DFT code, with other functionals' single points (120 atoms): 678 s on 16 vCPUs (Intel Xeon).", "r²SCAN+rVV10 relaxations of a gas in our DFT code, with other functionals' single points, 2 runs (2 to 3 atoms): 291 to 800 s each on 8 vCPUs (AMD EPYC).", "r²SCAN+rVV10 relaxations with the treatment undone, in our DFT code (120 atoms): 197 s on 16 vCPUs (Intel Xeon 6975P-C).", "HSE06 single points in our DFT code, from r²SCAN+rVV10's states, 2 runs (120 to 124 atoms): 42 to 78 s each on one H100.", "basin hopping on the learned potentials PET-MAD-XS and PET-MAD-S (1.6), 2 runs (124 atoms): 1,466 to 1,605 s each on 16 vCPUs (AMD EPYC).", "r²SCAN+rVV10 relaxations of a coverage's candidates in our DFT code, with other functionals' single points (124 atoms): 2,509 s on 16 vCPUs (AMD EPYC).", "relaxations with a learned potential, and not DFT (124 atoms): 2 s on one shared H100.", "r²SCAN+rVV10 relaxations of the surfaces that products leave behind, in our DFT code, with other functionals' single points (121 atoms): 745 s on 16 vCPUs (Intel Xeon 6975P-C).", "the RPA on PBEsol's orbitals, in our DFT code, 3 runs (2 to 124 atoms): 12 to 55 s each on one H100."]}